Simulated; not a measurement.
{"formula": "CaVSi4O10", "space_group": "P4/ncc", "property": "magnetic ground state among collinear orders", "method": {"name": "r²SCAN+U (U = 1 eV on V)", "program": "dft", "known_error": "On oxides and halides with a U in our tests, it told rightly whether a magnet has a net moment or is an antiferromagnet in 158 of 184, missed measured ordered moments by 0.3 μB on average, and gave an order to 10 of 11 that really have none. Its competing phases and elements may have used any of our builds. Put on one zero, their energies agreed within 0.13 meV per atom in nine of ten, but about one magnetic run in fifty ended in another state."}, "notes": ["The moments are spins alone, and a site's is that within a sphere whose radius is about 0.4 of its atom's shortest bond.", "In our tests on oxides, the gap in r²SCAN with a U missed measured ones by 0.5 eV on average, and was about as often too wide as too narrow."], "caution": "Some of these results are doubtful; see the notes after them.", "values": {"magnetic_order": "antiferromagnetic", "kind_of_order_is_decided_in_this_method": true, "net_moment_μB_per_formula_unit": 0.0, "site_moments_μB": {"V": [2.09, -2.09]}, "list_of_orders_from_another_structure_or_filling": [{"order": "spins opposed in half of the V–V pairs at 5.78 Å, half at 7.33 Å and half at 7.39 Å", "energy_meV_per_magnetic_atom": -109}, {"order": "the ground state's order (spins opposed in all of the V–V pairs at 5.78 Å, all at 7.33 Å and none at 7.39 Å)", "energy_meV_per_magnetic_atom": -1.3}, {"order": "spins opposed in none of the V–V pairs at 5.78 Å, all at 7.33 Å and none at 7.39 Å", "energy_meV_per_magnetic_atom": -1.0}, {"order": "spins opposed in all of the V–V pairs at 5.78 Å, none at 7.33 Å and none at 7.39 Å", "energy_meV_per_magnetic_atom": -0.8}, {"order": "parallel spins", "energy_meV_per_magnetic_atom": 0}]}, "structure": {"origin_choice": 2, "cell": {"a": 7.425, "c": 15.172}, "sites": [["Ca", "4b", 0.75, 0.25, 0], ["V", "4c", 0.25, 0.25, 0.0744], ["Si", "16g", 0.0019, 0.0804, 0.3522], ["O", "8f", 0.5448, 0.4552, 0.25], ["O", "16g", 0.0021, 0.2029, 0.8721], ["O", "16g", 0.0029, 0.645, 0.4182]], "relaxed_in": "r²SCAN+U (U = 1 eV on V)", "starting_structure": "a calculated one from the Materials Project"}, "ground_state": {"method": "r²SCAN+U", "program": "dft", "energy_above_hull_meV_per_atom": 66}, "notes_on_the_results": {"notes": ["By their coarse meshes of k-points, the list's energies can be several meV off.", "Spins are opposed in all of the V–V pairs at 5.71 Å and in none at 7.43 Å. The spins form alternating (100) layers, 3.7 Å apart.", "This is the lowest state found from eight collinear starts. The list's distances and energies, per V, are from rougher runs with fewer k-points, on the structure to which parallel spins first relaxed. With the two compared states relaxed and with the full k-points, this state lies 0.5 meV per V below parallel spins. The order that is lowest in the list ends 0.2 meV per V above this one. The list leaves out further states, from −0.8 up.", "Parallel spins gain 176 meV per V by a distortion that changes the crystal's symmetry, to which an opposed order led, and the comparison allows for that.", "A distortion to a lower symmetry strains the crystal by up to 0.2% and shifts atoms by up to 0.07 Å, which is averaged out in the structure that is given. Before that averaging, V has 4 O (2 at 2.01 and 2 at 2.07 Å).", "The list is from before parallel spins gained 176 meV per V, so its differences hold much of that gain, and aren't couplings of the spins."]}}